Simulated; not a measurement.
{"formula": "SrGaGe3", "space_group": "P2_1/m", "property": "orbital make-up of the electronic states", "method": {"name": "r²SCAN, with Löwdin's projections of the states", "program": "our DFT code", "known_error": "In our tests on 61 crystals, our DFT code and VASP agreed within 0.05 eV on a centre and 1 point on a share nine times in ten, but another choice of orbitals often changes a share by 10 to 60% of itself, and typically moves a centre by 0.1 eV, or by 0.3 for an early metal's d and 0.7 for a metal's p."}, "notes": ["Our DFT code projects the states on free atoms' orbitals, made orthogonal by Löwdin's method, and our own script averages over energy, so counts and shares are approximate.", "A shell's centre is the mean energy of the middle 80% of its filled states, over all its element's atoms, and its marks are the means around their 10% and 90% points. Its count includes its share of the bonds, so a formally empty shell has one too.", "Energies are from the Fermi level, and states are counted down to −17 eV. A shell may have gaps between its marks, so its centre is a mean and needn't be a level. Weight in a distant band can pull a mark far out, and the centre too.", "Densities of states are of both spins, and are converged to about 5%, except beside narrow peaks and in dips. Those at the Fermi level are averaged over about 0.1 eV, so beside a steep edge they take in its tail.", "The rest of the states lies in shells that aren't named, such as most elements' outer s, or in no orbital, as between the atoms. Most metals' empty p shells aren't projected on, so their neighbours' counts and shares take in part of that weight.", "The empty d shell of Sr is projected on for the shares, and not for the counts.", "The d shell of Sr is wide enough to take in part of the neighbours' states, so its weight at the Fermi level can be too high."], "values": {"filled_shells": {"Ga 4s": {"electrons_per_atom": 1.1, "centre_eV": -7.34, "lower_mark_eV": -10.8, "upper_mark_eV": -3.3}, "Ga 4p": {"electrons_per_atom": 2.1, "centre_eV": -4.23, "lower_mark_eV": -10.0, "upper_mark_eV": -1.5}, "Ge 4s": {"electrons_per_atom": 1.4, "centre_eV": -9.06, "lower_mark_eV": -11.4, "upper_mark_eV": -4.5}, "Ge 4p": {"electrons_per_atom": 3.0, "centre_eV": -3.23, "lower_mark_eV": -8.0, "upper_mark_eV": -1.0}}, "states_at_the_fermi_level_per_eV_per_atom": 0.3, "mean_states_per_eV_per_atom_in_ranges_from_the_fermi_level": {"−1.5 to 0 eV": 0.26, "−0.3 to 0 eV": 0.28, "0 to 0.3 eV": 0.32, "0 to 1.5 eV": 0.41}, "shares_at_the_fermi_level_percent": {"Ge 4p": 57, "Sr 4d": 20, "Ge 4s": 9, "Ga 4p": 7, "Ga 4s": 4, "the rest": 3}, "states_at_the_fermi_level_per_eV_per_atom_of_its_element": {"Sr 4d": 0.3, "Ga 4s": 0.064, "Ga 4p": 0.1, "Ge 4s": 0.047, "Ge 4p": 0.29}}, "structure": {"cell": {"a": 4.445, "b": 8.439, "c": 6.705, "beta": 107.75}, "sites": [["Sr", "2e", 0.0011, 0.25, 0.5001], ["Ga", "2e", 0.2969, 0.25, 0.0938], ["Ge", "2e", 0.7008, 0.25, 0.8949], ["Ge", "4f", 0.4473, 0.0021, 0.3091]], "relaxed_in": "r²SCAN", "starting_structure": "a calculated one from the Alexandria database"}, "ground_state": {"method": "r²SCAN", "program": "our DFT code", "energy_above_hull_meV_per_atom": 103, "magnetic_order": "none"}, "notes_on_the_results": {"notes": ["Within 1.5 eV of the Fermi level the density of states, per eV and atom and averaged over about 0.1 eV, is highest (0.70) at +1.40 eV. Within 1.5 eV of the Fermi level it is lowest (0.18) at −0.45 eV."]}, "run_times": {"this_property": ["Our DFT code, r²SCAN single point with density of states, 2 runs (10 atoms, 270 k-points, 1,408-point k-mesh for the density of states): 47 to 53 s each on 16 vCPUs (AMD EPYC).", "Of these, the runs added for the analysis of the shells (methods run: r²SCAN) used 14 vCPU-minutes.", "Of these, the runs added for the analysis of the Fermi level (methods run: r²SCAN) used 13 vCPU-minutes.", "A calculation may also rest on runs that weren't added for it."]}}